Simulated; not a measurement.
{"formula": "Mn2FeInN", "space_group": "P4/mmm", "property": "magnetic moments under pressure", "method": {"name": "r²SCAN, from cells of slightly less and more volume with the shape and atoms relaxed, at 0 K", "program": "dft", "known_error": "In our tests of r²SCAN on three strongly magnetic metals, the net moment's fall with pressure was within 12% of the measured one in two of them, but three times too small in YFe₂, and in 29 crystals whose d ln m/d ln V was 1 or more, another meta-GGA found no magnetic order in half, and typically differed by a factor of two in the rest."}, "notes": ["r²SCAN can give V, Cr or Mn moments that are too large, or that the real metal lacks, and may then make it far too soft. In one test, on ten metals in which a third or more of the atoms were of those elements and had at least 1 μB, three bulk moduli were 24 to 43% below the measured ones, and the rest within 18%.", "The remaining notes are on the crystal's structure and ground state.", "r²SCAN can give a metal moments that are too large, or that the real one lacks, and can choose the wrong order.", "r²SCAN's large moments on Mn made several metals' volumes over 5% too large in our tests.", "r²SCAN puts the magnetic metals Cr, Fe and Co too low in energy beside many of their compounds, so this crystal's energy above the hull may be too high."], "caution": "The crystal's structure or ground state is in some doubt; see the notes after the results.", "values": {"log_moment_slope_with_log_volume": 0.82, "hydrostatic_bulk_modulus_GPa": 120}, "structure": {"cell": {"a": 4.049, "c": 3.97}, "sites": [["Mn", "2e", 0, 0.5, 0.5], ["Fe", "1a", 0, 0, 0], ["In", "1c", 0.5, 0.5, 0], ["N", "1b", 0, 0, 0.5]], "relaxed_in": "r²SCAN", "starting_structure": "a calculated one from the Alexandria database"}, "ground_state": {"method": "r²SCAN", "program": "dft", "energy_above_hull_meV_per_atom": 71, "magnetic_order": "antiferromagnetic"}, "notes_on_the_results": {"notes": ["With 2% less and more volume (steps of 0.02 in ln V), and the shape and atoms relaxed, in the same magnetic order, the pressure changes by +2.51 and −2.28 GPa, which is a bulk modulus of 120 GPa. Each 1% of volume changes a by 0.38% and c by 0.24%.", "The integral of the spin density's size, which is 2.03 μB per atom, changes by −1.66% when squeezed and by +1.62% when stretched, so d ln m/d ln V is 0.82.", "The remaining notes are on the crystal's structure and ground state.", "In its magnetic order, a distortion strains the crystal by up to 2.7%, which is averaged out in the structure that is given."]}, "run_times": {"this_property": ["r²SCAN relaxation in a fixed cell, 7 runs (10 atoms, 9×9×9 k-mesh, spin-polarised, 1 step): 12 to 16 s each on 16 vCPUs (AMD EPYC), summing to 1.7 min."]}}